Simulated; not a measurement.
{"formula": "CaAl2SiO6", "space_group": "Cc", "property": "point defect", "of": {"defect": "La on Ca's site"}, "method": {"name": "HSE06 supercell at one k-point, with the atoms held where r²SCAN left them after a search in PBEsol, and corrected for its size", "program": "VASP 6.6.1, with our DFT code for the band gap and the permittivities, and pydefect 0.10.1 for the correction"}, "notes": ["Charges from +1 to −3 were calculated, in a supercell of 80 atoms whose images lie 9.6 Å apart. There, at one mean-value k-point, away from Γ, VASP relaxed 19 defect structures with PBEsol, and then, with r²SCAN, the best at each charge that the defect held. A relaxation stops, often at its first step in the second functional, once it is predicted to gain under 4 meV more in the first or 8 meV in the second, and that gain is counted. One that runs out of steps may have up to 50 meV left. The size correction (after Kumagai and Oba) uses a static permittivity of 8.5 to 9.5 by axis.", "This La has its usual valence at a charge of +1, so at −1 and −3 the last electrons may be trapped on the host's atoms beside it. Only the nearest neighbours are listed, so longer bonds may be left out.", "The remaining notes are on the crystal's structure and ground state.", "The gap in r²SCAN is typically 20 to 30% too narrow, by our tests."], "caution": "Some of these results are doubtful; see the notes after them.", "values": {"host_band_gap_eV": 6.64, "stable_charges": null, "transition_levels": [{"charges": "+1/-1", "above_valence_band_eV": null, "below_conduction_band_eV": null}, {"charges": "-1/-3", "above_valence_band_eV": null, "below_conduction_band_eV": null}]}, "structure": {"cell": {"a": 9.631, "b": 8.631, "c": 5.268, "beta": 105.91}, "sites": [["Ca", "4a", 0, 0.1866, 0], ["Al", "4a", 0.0081, 0.4107, 0.5208], ["Al", "4a", 0.2972, 0.402, 0.9695], ["Si", "4a", 0.2223, 0.0963, 0.5418], ["O", "4a", 0.1065, 0.4266, 0.8833], ["O", "4a", 0.1402, 0.2576, 0.4626], ["O", "4a", 0.1626, 0.0111, 0.7714], ["O", "4a", 0.3737, 0.4742, 0.7329], ["O", "4a", 0.3719, 0.2226, 0.0802], ["O", "4a", 0.3973, 0.0898, 0.634]], "relaxed_in": "r²SCAN", "starting_structure": "a calculated one from the Materials Project"}, "ground_state": {"method": "r²SCAN", "program": "our DFT code", "energy_above_hull_meV_per_atom": 56, "magnetic_order": "none"}, "notes_on_the_results": {"notes": ["VASP then ran HSE06 on six of the defect's structures and on the perfect cell, with the atoms held. Those are the states that were stable in r²SCAN or might become so, with any other spin that lay lowest in PBEsol but that neither of the two could hold, and the hybrid hasn't tested any other charge. The valence-band top is the perfect cell's highest level, moved by r²SCAN's step from its k-point to the true top, and the gap of 6.6 eV is HSE06's by our DFT code.", "As the Fermi level rises through the gap, the defect's charge seems to go from +1 to −1, then −3. (+1/−1) isn't settled: at a charge of 0, the study in r²SCAN, with self-interaction taken out, traps its electron, and the hybrid binds it less than that study does, and by under 0.6 eV if at all, on a structure from that study. Whatever that state's energy, the charges +1 and −1 cross 5.72 eV above the valence-band top and 0.93 eV below the conduction-band bottom, so the donor level is at least that deep. The charge of −1 may not be stable at all, since the state at a charge of 0 may lie lower. (−1/−3) isn't settled, and came out 6.61 eV above the valence-band top and 0.03 eV below the conduction-band bottom. It takes more than one electron at once (negative U), and there the charge −2 lies 0.18 eV higher.", "Counting from the valence-band top, the study from r²SCAN's energies, in the same gap, has (+1/0) at 5.59 eV; (0/−1) unsettled at 5.90 eV. That study's energy at a charge of 0 isn't plain r²SCAN's, whose self-interaction tends to spread a carrier. The trapped electron's energy is taken from its orbital, as calculated in the same structure without that carrier. Not all of that study's levels are settled.", "At a charge of +1, it has 8 O at 2.38 to 2.64 Å, where Ca had 8 O at 2.35 to 2.69 Å. At a charge of −1, it has 8 O at 2.38 to 2.89 Å and 1 Si at 2.90 Å, where Ca had 8 O at 2.35 to 2.69 Å, and one O atom has moved 0.7 Å away from the defect's site. At a charge of −3, it has 8 O at 2.40 to 2.76 Å, where Ca had 8 O at 2.35 to 2.69 Å, and one O atom has moved 0.9 Å away from the defect's site.", "With self-interaction taken out, the study in r²SCAN traps an electron 1.06 eV from the conduction-band bottom, at a charge of 0. Methods can differ by half an eV or more on such a carrier, even on one structure.", "Where La has a partly filled d or f shell, its levels are less sure, since its structures and spins come from semilocal functionals, and a hybrid too can misplace such a shell. That near the conduction-band bottom, and at so high a charge, (−1/−3) may not lie in the gap at all, given the error of the correction for the cell's size.", "These further numbers aren't settled. A state at a charge of 0 isn't counted, since a carrier is bound less than in r²SCAN with its self-interaction taken out. If it is counted, then by HSE06's own states, at +1, 0, −1, −2 and −3, the metastable (+1/0) lies 0.60 eV below the conduction-band bottom.", "HSE06 often makes so wide a gap too narrow, by a few tenths of an eV or, in the widest, by over 2 eV, so levels may lie further from one edge or both than is given, and one just inside the true gap may be missed.", "The remaining notes are on the crystal's structure and ground state.", "Another structure of this formula, one from the Materials Project in space group C2, lies 36 meV per atom below the crystal."], "on_the_method": {"known_error": "Twenty donors' levels were 0.13 eV from measured ones on average, but the eight deeper than 0.1 eV were 0.3 off and the worst 1.2."}}, "run_times": {"this_property": ["Our DFT code, r²SCAN single point (20 atoms, 45 k-points): 17 s on 4 vCPUs (Intel Xeon).", "Our DFT code, HSE06 single point with band energies (20 atoms, 30 k-points, bands at 1 k-point): 30 s on 16 vCPUs (AMD EPYC).", "Our DFT code, r²SCAN single point with band energies (20 atoms, 90 k-points, bands at 4 k-points): 17 s on 4 vCPUs (Intel Xeon).", "Our DFT code, r²SCAN DFPT Γ-point phonons, permittivity and Born charges with their ground state (20 atoms, 45 k-points, further k-points of its own for the field's response): 30 s on 16 vCPUs (AMD EPYC).", "pydefect, finite-size charge corrections, 31 runs: 2 to 3 s each on 4 vCPUs, summing to 68 s.", "Its runs, timed or not, include those on the perfect crystal, and the semilocal search for the defect's structures."]}}